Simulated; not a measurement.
{"film": "amorphous Al₃O₃N", "guest": "Al", "charge": "+3", "method": "Plane-wave PAW DFT in our DFT code, at Γ, in fixed periodic cells with one added atom of the guest. Many starts were proposed by a learned potential, and r²SCAN found every structure here, with a cutoff of 330 eV, coarse grids and a held total spin. Energies are single points at those structures, with a free spin and the program's search for lower electronic states, in r²SCAN, r²SCAN+rVV10 and PBEsol at 570 eV, and in HSE06 and DD-PBE0 at 510 eV. (The cutoffs are smooth, and the program's warnings quote their upper ends, 10% higher.) Another method may prefer another site, spin or path than r²SCAN's. DD-PBE0 is PBE0 with 1/ε∞ of exact exchange, here 0.31. A full shell with a wide gap was tested for a magnetic state only in r²SCAN. There is no spin–orbit coupling, and no thermal or zero-point term. A cell's highest filled and lowest empty Kohn–Sham levels are given where they lie at the guest, shifted for its images, which can put them outside the gap.", "cells": "The film is modelled by 6 periodic cells, with no surface, which were chosen from 12 for a low energy and a wide gap. First the learned potential PET-MAD-S 1.6 quenched them from the melt at a median rate of about 60 K/ps, with springs to keep hot anions from pairing. r²SCAN, in an earlier build of our DFT code, then aged each by keeping whichever of over 100 local disturbances lowered it, and r²SCAN+rVV10 relaxed it to zero stress. This record uses 2 of them.", "check_against_measurements": "This film and charge haven't been checked. In the method's main check, which it missed, singly charged ions' barriers in SiO₂ and As₂Se₃ were about a quarter too low. Six looser comparisons were from 56% too low to 31% too high, and four disputed or doubtful measurements were missed by factors of 2 to 9.", "known_errors": "Cells' barriers scatter by a median 21% of their mean. A missed chain leaves a barrier too high, and a missed site too low. Searched twice as hard from another seed, 11 barriers under 2.8 eV moved by a mean of 7% (37% at worst). Higher ones are usually too high: 11 moved by a mean of 12% (39% at worst), mostly downwards. The RPA, at r²SCAN's structures, differed from 113 full shells' barriers by a mean of 4%, and VASP's r²SCAN from 14 barriers by 1%. In cells four times as large, 9 barriers at charge +1 moved by a mean of 1.4%, and 3 other saddles weren't found again. Real films have rarer and deeper traps, and other defects, than a few small cells do.", "film_alone": {"atoms_in_a_cell": {"Al": 48, "N": 16, "O": 48}, "density_g_per_cm3": 3.19, "r²SCAN_permittivity_at_Γ_as_a_median_of_three_cells": {"static": 8.93, "optical": 3.19}, "gap_at_Γ_eV": {"r²SCAN": 3.8, "r²SCAN+rVV10": 3.74, "PBEsol": 3.14, "HSE06": 4.7, "DD-PBE0": 5.99}}, "definitions": "A cell's barrier is the highest top on the lowest chain of hops found that takes the guest from its lowest site to a site at least 10 Å away, and counts from the lowest site. The search, in r²SCAN, pulled the guest from the low sites in many directions, ran elastic bands between some of them, converged the saddles that mattered, and relaxed to both sides of each. The other methods were run only at the first site and r²SCAN's one or two highest tops, so they can miss their own highest. It's that atom's own barrier, with no field and no other defect. The charge is the whole cell's, and the barrier has no correction for its images. The film's strain energy is that of its atoms as they stand, with the guest taken away, over the untouched film. Its lasting change compares the last site with the first, each emptied and relaxed. Two of the film's atoms count as bonded up to 0.33 Å over their covalent radii's sum, unless both are Si, Ge, B or P and they share two or more N, O or C neighbours. A bond is listed as broken or made only if their distance also changes by over 0.5 Å, and a metal's contacts with metals, Si or Ge aren't listed.", "this_charge's_mean_energy_over_the_stablest_at_mid-gap_eV": {"r²SCAN": 0.0, "HSE06": 0.0}, "methods_spread_percent_of_r²SCAN's": 4, "methods_agree_on_the_cells'_order": true, "by_cell": {"cell 1": {"search": "6 paths that a learned potential proposed, 240 pulls and 17 bands met 126 sites and 34 converged saddles, in 8,956 force calls, of which the last 4,867 gained little or nothing.", "r²SCAN": {"lowest_site": {"film's_bonds_changed": {"broken": {"Al–O": 4, "Al–N": 2}, "made": {"Al–N": 1, "Al–O": 4}}, "neighbours_Å": "O 1.74, O 1.74, N 1.78, O 1.95", "guest's_Bader_charge_e": 2.55, "cell's_moment_μB": 0, "film's_strain_energy_eV": 6.59}, "highest_top": {"distance_from_the_lowest_site_Å": 7.4, "film's_bonds_changed_since_then": {"broken": {"Al–N": 1, "Al–O": 8}, "made": {"Al–O": 6, "Al–N": 2}}, "neighbours_Å": "O 1.76, O 1.79, O 1.95, O 2.30, N 2.33", "guest's_Bader_charge_e": 2.56, "cell's_moment_μB": 0, "film's_strain_energy_eV": 6.12, "atoms_within_3.6_Å_of_the_guest_xyz": "O -1.17 -0.18 -1.29; O -0.66 -0.49 1.59; O 1.20 0.36 -1.49; O 0.33 -2.27 -0.10; N 0.45 2.20 0.62; Al 0.02 -0.46 -2.62; Al 1.36 2.07 -1.03; Al 0.06 -2.20 1.68; O 1.65 -1.45 2.03; Al -2.56 -0.19 1.78; Al 0.72 -0.14 3.06; O -2.29 1.61 1.51; Al -2.77 -1.03 -1.40; O 2.03 1.02 2.58; Al -0.88 2.49 2.20"}, "hops": [{"neighbours_at_the_top_Å": "O 1.73, O 1.76, N 1.79, O 2.23, N 2.51", "neighbours_there_Å": "O 1.73, O 1.79, O 1.80, N 1.89", "guest_moves_Å": 3.6, "film's_largest_move_Å": 1.8, "lesser_sites_passed": 9}, {"neighbours_at_the_top_Å": "O 1.71, O 1.78, N 1.80", "guest_moves_Å": 1.5, "film's_largest_move_Å": 1.5, "lesser_sites_passed": 3}, {"neighbours_at_the_top_Å": "O 1.70, O 1.73, O 1.74", "neighbours_there_Å": "O 1.76, O 1.80, O 1.84, O 1.95, N 2.21", "guest_moves_Å": 4.1, "film's_largest_move_Å": 2.7, "lesser_sites_passed": 5}, {"neighbours_at_the_top_Å": "O 1.75, O 1.82, N 1.84, O 2.12, O 2.27", "neighbours_there_Å": "O 1.78, O 1.82, N 1.83, O 1.87", "guest_moves_Å": 2.2, "film's_largest_move_Å": 1.1, "lesser_sites_passed": 1}, {"neighbours_at_the_top_Å": "O 1.76, O 1.79, O 1.95, O 2.30, N 2.33", "neighbours_there_Å": "O 1.75, O 1.75, O 1.76, O 1.87", "guest_moves_Å": 3.3, "film's_largest_move_Å": 3.0, "lesser_sites_passed": 4}, {"neighbours_at_the_top_Å": "O 1.74, O 1.80, O 1.81, O 2.16, O 2.44", "neighbours_there_Å": "O 1.75, O 1.79, O 1.84, O 1.86, O 2.00", "guest_moves_Å": 2.1, "film's_largest_move_Å": 2.0, "lesser_sites_passed": 3}], "film's_bonds_changed_at_the_end": {"broken": {"Al–O": 10, "Al–N": 1}, "made": {"Al–O": 7, "Al–N": 2}}, "lasting_change_in_the_film_eV": 1.89}}, "cell 2": {"search": "5 paths that a learned potential proposed, 315 pulls and 14 bands met 167 sites and 36 converged saddles, in 11,351 force calls, of which the last 3,817 gained little or nothing.", "r²SCAN": {"lowest_site": {"film's_bonds_changed": {"broken": {"Al–O": 5, "Al–N": 1}, "made": {"Al–O": 6}}, "neighbours_Å": "O 1.75, O 1.80, O 1.85, N 1.85", "guest's_Bader_charge_e": 2.56, "cell's_moment_μB": 0, "film's_strain_energy_eV": 7.76, "atoms_within_3.6_Å_of_the_guest_xyz": "O -1.59 0.66 -0.31; O 1.07 0.26 1.43; O 0.82 1.10 -1.24; N 0.17 -1.84 0.08; Al -0.65 2.17 -1.20; Al 0.96 -1.57 1.80; Al 1.35 -2.11 -1.33; O -0.88 2.74 0.48; O -0.63 -1.07 2.73; O 2.69 -0.88 -1.15; Al 1.01 1.69 2.46; Al 2.45 0.70 -1.93; Al -3.21 -0.09 -0.51; O 0.28 -1.79 -2.76; O -2.37 -0.73 -2.25; N -2.98 -1.78 0.32; Al -2.25 -1.65 2.11; Al -0.52 -3.50 0.38"}, "highest_top": {"distance_from_the_lowest_site_Å": 4.0, "film's_bonds_changed_since_then": {"broken": {"Al–O": 8}, "made": {"Al–O": 6, "Al–N": 1}}, "neighbours_Å": "O 1.66, O 1.67, O 1.71", "guest's_Bader_charge_e": 2.55, "cell's_moment_μB": 0, "film's_strain_energy_eV": 7.75}, "hops": [{"top_eV": 2.3, "top_is": "the highest point of a pull or a band, as no saddle converged", "neighbours_at_the_top_Å": "O 1.73, N 1.76, O 1.83", "next_site_eV": 0.01, "neighbours_there_Å": "O 1.76, O 1.79, O 1.86, N 1.91", "guest_moves_Å": 0.1, "film's_largest_move_Å": 0.9, "lesser_sites_passed": 3}, {"top_eV": 1.04, "neighbours_at_the_top_Å": "O 1.78, O 1.86, N 1.89, O 1.92", "next_site_eV": 0.14, "guest_moves_Å": 0.1, "film's_largest_move_Å": 0.6, "lesser_sites_passed": 2}, {"top_eV": 1.83, "neighbours_at_the_top_Å": "O 1.81, O 1.87, O 1.88, O 1.88, O 1.93", "next_site_eV": 0.68, "guest_moves_Å": 2.6, "film's_largest_move_Å": 1.1, "lesser_sites_passed": 4}, {"top_eV": 2.81, "neighbours_at_the_top_Å": "O 1.66, O 1.67, O 1.71", "next_site_eV": 1.4, "guest_moves_Å": 2.5, "film's_largest_move_Å": 0.7}, {"top_eV": 2.71, "neighbours_at_the_top_Å": "O 1.73, O 1.76, O 1.89, O 1.95", "next_site_eV": 0.85, "neighbours_there_Å": "N 1.84, O 1.86, O 1.90, O 2.05, O 2.08", "guest_moves_Å": 2.2, "film's_largest_move_Å": 1.1, "lesser_sites_passed": 2}, {"top_eV": 2.64, "neighbours_at_the_top_Å": "O 1.78, O 1.80, O 1.96, O 2.09, O 2.17", "next_site_eV": 1.2, "guest_moves_Å": 4.8, "film's_largest_move_Å": 2.6, "lesser_sites_passed": 5}], "film's_bonds_changed_at_the_end": {"broken": {"Al–O": 7}, "made": {"Al–O": 3, "Al–N": 2}}, "lasting_change_in_the_film_eV": -1.06}}}, "doubts": ["Some of these results are doubtful; see the notes after them."], "notes_on_the_results": {"doubts": ["In cell 1 the guest leaves the film damaged, so a lower way probably exists, which may be a collective one."]}, "run_times": ["further relaxations at one charge, in r²SCAN at the searches' cutoff, in our DFT code, 2 runs (113 atoms): 569 to 1,139 s each on 8 vCPUs (AMD EPYC, Intel Xeon).", "a stretch of the search for hops, in r²SCAN at the searches' cutoff, in our DFT code, 6 runs (113 atoms): 901 to 7,343 s each on 8 vCPUs (AMD EPYC, Intel Xeon).", "searches for saddles and their ends with a learned potential, and not DFT, 4 runs (113 atoms): 366 to 502 s each on one shared H100.", "saddles from proposed paths, in r²SCAN at the searches' cutoff, in our DFT code, 2 runs (113 atoms): 1,566 to 1,826 s each on 8 vCPUs (AMD EPYC).", "bands that could complete a lower chain, in r²SCAN at the searches' cutoff, in our DFT code (113 atoms): 52 s on one H100.", "single points in r²SCAN, with the search for lower states, in our DFT code, 8 runs (112 to 113 atoms): 96 to 243 s each on 8 vCPUs (AMD EPYC, Intel Xeon).", "single points in r²SCAN, then r²SCAN+rVV10, then PBEsol, with the search for lower states, in our DFT code, 6 runs (113 atoms): 55 to 81 s each on 8 vCPUs (AMD EPYC, Intel Xeon).", "single points in HSE06, then DD-PBE0, with the search for lower states, in our DFT code, 6 runs (113 atoms): 13 to 31 s each on one H200.", "relaxations of the film with the guest taken out, in r²SCAN at the searches' cutoff, in our DFT code, 2 runs (112 atoms): 220 to 332 s each on 4 vCPUs (AMD EPYC).", "single point with r²SCAN, then the RPA, in our DFT code, 3 runs (113 atoms): 30 to 33 s each on one H200."]}